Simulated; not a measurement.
{"formula": "Sc8Ag2In", "space_group": "C2/m", "property": "orbital make-up of the electronic states", "method": {"name": "r²SCAN, with Löwdin's projections of the states", "program": "our DFT code", "known_error": "In our tests on 61 crystals, our DFT code and VASP agreed within 0.05 eV on a centre and 1 point on a share nine times in ten, but another choice of orbitals often changes a share by 10 to 60% of itself, and typically moves a centre by 0.1 eV, or by 0.3 for an early metal's d and 0.7 for a metal's p."}, "notes": ["Our DFT code projects the states on free atoms' orbitals, made orthogonal by Löwdin's method, and our own script averages over energy, so counts and shares are approximate.", "A shell's centre is the mean energy of the middle 80% of its filled states, over all its element's atoms, and its marks are the means around their 10% and 90% points. Its count includes its share of the bonds, so a formally empty shell has one too.", "Energies are from the Fermi level, and states are counted down to −12 eV, or −17 for Sc 3d, In 5s and In 5p. A shell may have gaps between its marks, so its centre is a mean and needn't be a level. Weight in a distant band can pull a mark far out, and the centre too.", "Densities of states are of both spins, and are converged to about 5%, except beside narrow peaks and in dips. Those at the Fermi level are averaged over about 0.1 eV, so beside a steep edge they take in its tail.", "The rest of the states lies in shells that aren't named, such as most elements' outer s, or in no orbital, as between the atoms. Most metals' empty p shells aren't projected on, so their neighbours' counts and shares take in part of that weight.", "The d shell of Sc is wide enough to take in part of the neighbours' states, so its weight in the filled states and at the Fermi level can be too high.", "These states are calculated without spin–orbit coupling, which would split In 5p."], "caution": "The crystal's structure or ground state is in some doubt; see the notes after the results.", "structure": {"cell": {"a": 15.74, "b": 4.728, "c": 7.425, "beta": 115.07}, "sites": [["Sc", "4i", 0.0979, 0, 0.467], ["Sc", "4i", 0.1832, 0, 0.9589], ["Sc", "4i", 0.3309, 0, 0.754], ["Sc", "4i", 0.4539, 0, 0.2549], ["Ag", "4i", 0.3038, 0, 0.3551], ["In", "2a", 0, 0, 0]], "relaxed_in": "r²SCAN", "starting_structure": "a calculated one from the Alexandria database"}, "values": {"filled_shells": {"Sc 3d": {"electrons_per_atom": 1.9, "centre_eV": -1.03, "lower_mark_eV": -3.6, "upper_mark_eV": -0.2}, "Ag 4d": {"electrons_per_atom": 9.7, "centre_eV": -5.46, "lower_mark_eV": -5.6, "upper_mark_eV": -5.3}, "In 5s": {"electrons_per_atom": 1.3, "centre_eV": -5.76, "lower_mark_eV": -6.6, "upper_mark_eV": -3.4}, "In 5p": {"electrons_per_atom": 3.0, "centre_eV": -1.83, "lower_mark_eV": -3.4, "upper_mark_eV": -0.6}}, "states_at_the_fermi_level_per_eV_per_atom": 0.75, "mean_states_per_eV_per_atom_in_ranges_from_the_fermi_level": {"−1.5 to 0 eV": 0.92, "−0.3 to 0 eV": 0.9, "0 to 0.3 eV": 0.94, "0 to 1.5 eV": 1.2}, "shares_at_the_fermi_level_percent": {"Sc 3d": 79, "In 5p": 3, "Ag 4d": 1, "the rest": 17}, "states_at_the_fermi_level_per_eV_per_atom_of_its_element": {"Sc 3d": 0.82, "Ag 4d": 0.048, "In 5s": 0.012, "In 5p": 0.24}}, "ground_state": {"method": "r²SCAN", "program": "our DFT code", "energy_above_hull_meV_per_atom": 58, "magnetic_order": "antiferromagnetic", "kind_of_order_is_decided_in_this_method": false}, "notes_on_the_results": {"notes": ["Within 1.5 eV of the Fermi level the density of states, per eV and atom and averaged over about 0.1 eV, is highest (1.63) at +1.10 eV. Within 1.5 eV of the Fermi level it is lowest (0.45) at the lower end of that range.", "The remaining notes are on the crystal's structure and ground state.", "The magnetic order is undecided, since the lowest states are too close to rank with confidence. DFT often gives a metal weak moments that the real one lacks, so this one's may not be real."]}, "run_times": {"this_property": ["Our DFT code, r²SCAN single point with density of states (22 atoms, 120 k-points, 630-point k-mesh for the density of states, spin-polarised): 6.2 min on 16 vCPUs (AMD EPYC)."]}}